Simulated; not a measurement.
{"formula": "LaAu2Ga2", "space_group": "I4/mmm", "property": "orbital make-up of the electronic states", "method": {"name": "r²SCAN, with Löwdin's projections of the states", "program": "our DFT code", "known_error": "In our tests on 61 crystals, our DFT code and VASP agreed within 0.05 eV on a centre and 1 point on a share nine times in ten, but another choice of orbitals often changes a share by 10 to 60% of itself, and typically moves a centre by 0.1 eV, or by 0.3 for an early metal's d and 0.7 for a metal's p."}, "notes": ["Our DFT code projects the states on free atoms' orbitals, made orthogonal by Löwdin's method, and our own script averages over energy, so counts and shares are approximate.", "A shell's centre is the mean energy of the middle 80% of its filled states, over all its element's atoms, and its marks are the means around their 10% and 90% points. Its count includes its share of the bonds, so a formally empty shell has one too.", "Energies are from the Fermi level, and states are counted down to −12 eV, or −17 for La 5d, Ga 4s and Ga 4p. A shell may have gaps between its marks, so its centre is a mean and needn't be a level. Weight in a distant band can pull a mark far out, and the centre too.", "Densities of states are of both spins, and are converged to about 5%, except beside narrow peaks and in dips. Those at the Fermi level are averaged over about 0.1 eV, so beside a steep edge they take in its tail.", "The rest of the states lies in shells that aren't named, such as most elements' outer s, or in no orbital, as between the atoms. Most metals' empty p shells aren't projected on, so their neighbours' counts and shares take in part of that weight.", "The d shell of La is wide enough to take in part of the neighbours' states, so its weight in the filled states and at the Fermi level can be too high.", "The f shell of La is empty in the free atom, so its count is mixed in from other states, and its weight in the filled states and at the Fermi level depends much on the projection.", "These states are calculated without spin–orbit coupling, which would split Au 5d."], "caution": "The crystal's structure or ground state is in some doubt; see the notes after the results.", "structure": {"cell": {"a": 4.415, "c": 10.823}, "sites": [["La", "2a", 0, 0, 0], ["Au", "4e", 0, 0, 0.3738], ["Ga", "4d", 0, 0.5, 0.25]], "relaxed_in": "r²SCAN", "starting_structure": "a calculated one from the Alexandria database"}, "values": {"filled_shells": {"La 5d": {"electrons_per_atom": 2.0, "centre_eV": -2.42, "lower_mark_eV": -6.8, "upper_mark_eV": -0.3}, "La 4f": {"electrons_per_atom": 0.2, "centre_eV": -1.79, "lower_mark_eV": -5.6, "upper_mark_eV": -0.2}, "Au 5d": {"electrons_per_atom": 9.5, "centre_eV": -5.22, "lower_mark_eV": -6.4, "upper_mark_eV": -3.7}, "Ga 4s": {"electrons_per_atom": 1.2, "centre_eV": -6.54, "lower_mark_eV": -9.4, "upper_mark_eV": -1.8}, "Ga 4p": {"electrons_per_atom": 2.3, "centre_eV": -3.28, "lower_mark_eV": -7.5, "upper_mark_eV": -0.5}}, "states_at_the_fermi_level_per_eV_per_atom": 0.42, "mean_states_per_eV_per_atom_in_ranges_from_the_fermi_level": {"−1.5 to 0 eV": 0.51, "−0.3 to 0 eV": 0.48, "0 to 0.3 eV": 0.43, "0 to 1.5 eV": 0.4}, "shares_at_the_fermi_level_percent": {"Ga 4p": 36, "La 5d": 34, "Au 5d": 9, "La 4f": 5, "Ga 4s": 3, "the rest": 12}, "states_at_the_fermi_level_per_eV_per_atom_of_its_element": {"La 5d": 0.72, "La 4f": 0.11, "Au 5d": 0.098, "Ga 4s": 0.036, "Ga 4p": 0.38}}, "ground_state": {"method": "r²SCAN", "program": "our DFT code", "energy_above_hull_meV_per_atom": 32, "magnetic_order": "none"}, "notes_on_the_results": {"notes": ["Within 1.5 eV of the Fermi level the density of states, per eV and atom and averaged over about 0.1 eV, is highest (0.57) at −0.35 eV. Within 1.5 eV of the Fermi level it is lowest (0.33) at +1.45 eV.", "The remaining notes are on the crystal's structure and ground state.", "The crystal lies 32 meV per atom above another structure of this formula, one from Alexandria in space group P4/nmm."]}, "run_times": {"this_property": ["Our DFT code, r²SCAN single point with density of states (5 atoms, 9×9×9 k-mesh, 16×16×16 k-mesh for the density of states): 49 s on 4 vCPUs (Intel Xeon)."]}}